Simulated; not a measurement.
{"formula": "RbNdS2", "space_group": "R-3m", "property": "band gap under pressure", "method": {"name": "r²SCAN+rVV10, from cells of slightly less and more volume with the shape and atoms relaxed, at 0 K", "program": "our DFT code", "known_error": "In our tests of r²SCAN on nine mostly stiff crystals without moments, the gap's dE/d ln V was on average 1.0 eV from the measured one and its dE/dP 7 meV per GPa, though a soft crystal's error per GPa can be many times that; none of those tests used our PAW files with 4f in the core."}, "notes": ["With 4f held in the core, the band edges are those of the other electrons, and the real crystal may have a 4f level between them.", "The remaining notes are on the crystal's structure and ground state.", "Nd is calculated as trivalent, with its 4f electrons held in the core, so their moment and levels are left out. Its PAW file is pslibrary's, regenerated with an added f projector that was set by agreement with VASP.", "The gap in r²SCAN+rVV10 is usually too narrow, but the 4f levels that are left out, above all Pr's and Tb's, can really lie inside a wide gap, and make the real one narrower still."], "structure": {"cell": {"a": 4.193, "c": 22.887}, "sites": [["Rb", "3a", 0, 0, 0], ["Nd", "3b", 0, 0, 0.5], ["S", "6c", 0, 0, 0.2334]], "relaxed_in": "r²SCAN+rVV10", "starting_structure": "a measured one from the Crystallography Open Database"}, "values": {"gap_slope_with_pressure_meV_per_GPa": -41.9, "gap_slope_with_log_volume_eV": 1.88, "least_direct_gap_slope_with_log_volume_eV": 2.23, "hydrostatic_bulk_modulus_GPa": 44.9}, "ground_state": {"method": "r²SCAN+rVV10", "program": "our DFT code", "energy_above_hull_meV_per_atom": 0, "band_gap_eV": 2.53, "magnetic_order_without_4f_moments": "none"}, "notes_on_the_results": {"notes": ["With 2% less and more volume (steps of 0.02 in ln V), and the shape and atoms relaxed, the pressure changes by +0.94 and −0.85 GPa, which is a bulk modulus of 44.9 GPa. Each 1% of volume changes a by 0.30% and c by 0.39%.", "The r²SCAN+rVV10 gap changes by −38 meV when squeezed and by +37 meV when stretched, so dE/d ln V is 1.88 eV and dE/dP is −41.9 meV per GPa.", "The least direct gap changes by −45 meV when squeezed and by +44 meV when stretched, so its dE/d ln V is 2.23 eV and its dE/dP is −49.6 meV per GPa."]}, "run_times": {"this_property": ["Our DFT code, r²SCAN+rVV10 relaxation in a fixed cell, 5 runs (4 atoms, 392 k-points): from 10 s (1 step) to 15 s (3 steps) on 4 vCPUs (AMD EPYC), summing to 60 s.", "Our DFT code, r²SCAN+rVV10 single point with band energies, 3 runs (4 atoms, 100 k-points, bands at 39 k-points): 5 to 7 s each on 4 vCPUs (AMD EPYC), summing to 18 s.", "Together these used 5.2 vCPU-minutes."]}}